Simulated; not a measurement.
{"title": "Sb dissolved in Os", "series": ["Guests in Os, on the host's site", "Sb in elemental metals, on the host's site"], "method": "Plane-wave PAW DFT in our DFT code, in a neutral periodic cell of the ideal crystal, of fixed size, at 0 K, with no zero-point energy or spin–orbit coupling. The learned potential PET-OMat-S 1.0 proposed starting structures, and gives none of the values. r²SCAN relaxed them with quicker settings: a 3×3×2 k-mesh, a smearing of 0.2 eV, coarser grids, larger cores for a host's late metals, and plane waves that fade out around 390 eV. r²SCAN's energies are single points at those structures, on a 6×6×5 mesh (interpolated from a coarser one) with that cutoff at 570 eV and a search for lower electronic and magnetic states, and are extrapolated from a smearing of 0.1 eV to none. PBEsol, RPBE and optB86b-vdW gave single points on the coarse mesh, with spin only where r²SCAN has moments and with those structures stretched to each one's own lattice, and take r²SCAN's correction for the mesh.", "definitions": "A solution energy is that of putting one guest atom in the crystal, and is positive where that costs energy. The guest comes from rhombohedral Sb. A removed host atom joins the host. A relaxation volume is by how much the defect would swell the crystal at a fixed shape (which the bulk modulus also assumes), from the cell's pressure. The strain energy is roughly what that swelling would take off the solution energy, and hasn't been taken off. A route's highest saddle includes the making of any vacancy, and so is its activation energy in equilibrium, along its easiest direction. Routes and sites that aren't listed aren't compared, and may be lower.", "known_errors": "These solution energies haven't been checked against measurements. In metals, solutes' activation energies by vacancies were on average 6% off the measured ones, and their differences 74%. That misses our mark for the differences. In tests, a final mesh 1.6 times as dense moved 9 solution energies by 0.03 eV on average (0.9% of their size, and 0.06 eV at most). Cells of twice the size moved 15 solution energies by 0.05 eV on average (1.4% of their size, and 0.19 eV at most). VASP in our DFT code's place moved 9 solution energies by 0.01 eV on average (0.3% of their size, and 0.03 eV at most).", "host": {"name": "Os", "structure": "hexagonal close-packed", "space_group": "P6_3/mmc (194)", "r²SCAN lattice constants, Å": [2.738, 2.738, 4.318], "r²SCAN bulk modulus, GPa": 427, "supercell": "96 sites, at least 10.95 Å from their images"}, "sites": {"on the Os site": {"solution energy, eV": {"r²SCAN": 2.41, "PBEsol": 2.3, "RPBE": 2.41, "optB86b-vdW": 2.4}, "agreement": "r²SCAN, PBEsol, RPBE and optB86b-vdW put it from 2.30 to 2.41 eV, a spread of 5% of r²SCAN's value.", "in r²SCAN": {"guest's nearest atoms' distances, Å": {"Os": [2.74, 2.74, 2.74, 2.74, 2.74, 2.74, 2.8, 2.8, 2.8, 2.8, 2.8, 2.8]}, "guest's Bader charge, e": 0.7, "guest's Bader volume, Å³": 14.0, "guest's moment, μB": 0.0, "relaxation volume, Å³": 5.2, "those distances in the perfect crystal, Å": {"Os": [2.68, 2.68, 2.68, 2.68, 2.68, 2.68, 2.74, 2.74, 2.74, 2.74, 2.74, 2.74]}, "guest's distance from the site, Å": 0.0, "largest move of a host atom, Å": 0.06, "strain energy of the fixed cell, eV": 0.03, "atoms around the guest (x y z from it, Å)": "Os 1.40 -0.81 2.21; Os -1.40 -0.81 -2.21; Os 0.00 1.61 2.21; Os 1.40 -0.81 -2.21; Os 0.00 1.61 -2.21; Os -1.40 -0.81 2.21; Os 1.39 -2.43 0.00; Os 1.41 2.42 0.00; Os 2.80 0.01 0.00; Os -1.39 -2.43 0.00; Os -2.80 0.01 0.00; Os -1.41 2.42 0.00"}}}, "compared": {"each route's highest saddle over the guest on its lowest site, eV": {"by vacancies": {"r²SCAN": 5.78, "PBEsol": 6.01, "RPBE": 5.38, "optB86b-vdW": 5.7}}}, "run_times": ["r²SCAN relaxation of the perfect supercell, in our DFT code (96 atoms): 90 s on 16 vCPUs (AMD EPYC).", "r²SCAN single points at the full cutoff, on the fine mesh with a search for lower electronic states, and on the coarse mesh, in our DFT code (96 atoms): 1,762 s on 16 vCPUs (AMD EPYC).", "single points in PBEsol, RPBE, optB86b-vdW, in our DFT code (96 atoms): 238 s on 8 vCPUs (AMD EPYC).", "relaxations of a reference crystal or molecule in each functional, in our DFT code, 4 runs (2 to 6 atoms): 12 to 62 s each on 8 vCPUs (AMD EPYC).", "a search for single sites' forms with the learned potential PET-OMat-S 1.0, which only proposes structures (96 atoms): 49 s on 4 vCPUs (AMD EPYC).", "r²SCAN relaxations of one site, in our DFT code (96 atoms): 167 s on 8 vCPUs (AMD EPYC 9755).", "r²SCAN single points at the full cutoff, on the fine mesh with a search for lower electronic states, and on the coarse mesh, in our DFT code (96 atoms): 40 s on one H100.", "single points in PBEsol, RPBE, optB86b-vdW, in our DFT code (96 atoms): 13 s on one H100."]}